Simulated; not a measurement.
{"material": "Pm-3m NiAl(110) on P-31m Ta₂N(10-10)", "family": "joints between two conductors", "design": {"substrate": "Ta2N", "film": "NiAl", "fit": 1}, "method": "One abrupt interface between two stoichiometric slabs in vacuum, at 0 K, with the film strained to the substrate. Indices are on the axes of each space group's standard setting. Each crystal was relaxed beforehand in r²SCAN+rVV10 in VASP. The learned potential PET-MAD ranked its faces and endings, and with D3 chose the arrangement, and but for magnetic metals and some other magnets set the film's thinning and inner displacements and each slab's far face, which DFT holds as they are. r²SCAN+rVV10 in our DFT code (PAW, 480 eV, dipole correction) relaxed up to 6 Å on each side of the interface, and the same atoms of each slab alone, for up to three pairs of endings. The values are those of the pair with the highest work of separation less the cost of its two cuts, which is the potential's less what the bare slabs gain in DFT.", "check_against_measurements": {"summary": "The works were compared with published values for 30 pairs. The 6 pairs of solid elements, whose values rest on estimated surface energies, were 0.27 J/m² off (root mean square), but the 24 of a metal on a carbide, nitride or boride, mostly measured as liquid drops and then raised by 28% (the median by which the solid metals' calculated surface energies exceed their liquids' measured surface tensions), were 1.3 J/m² too high on average, and their differences hardly beat predicting none (1.15 against 1.26 J/m²). The work functions of 41 faces, nearly all of elements, were 0.31 eV off, and 0.11 eV too low on average. Works between other compounds, and the distance, are unchecked. About a fifth of the library was added after this comparison: most of its magnets, ordered alloys and semimetals, every crystal of over 24 atoms, and those with Pr, Nd or a noble gas.", "properties": {"work of separation": {"bar": "missed, with an error in a change of 1.18 J/m², against a bar of 0.45 and 1.44 for predicting no change", "least_change_taken_as_resolved": "1.45 J/m²"}, "contact potential": {"bar": "missed, with an error in a change of 0.41 eV, against a bar of 0.30 and 0.82 for predicting no change", "least_change_taken_as_resolved": "0.45 eV"}}}, "warnings": ["Nothing tests how far the two crystals would react in time, or whether this interface could be grown. Other faces, endings or oxygen contents can give very different values."], "substrate": {"formula": "Ta2N", "space_group": "P-31m", "lattice_lengths_A": [5.279, 5.279, 4.923], "face": "(10-10)", "cells_in_the_ending": 1, "outer_planes_before_relaxing": "Ta₂N, Ta₂N at 1.5 Å", "on_the_relaxed_bare_face": "each element's outermost atom lies at a depth of 0.0 Å for N and 0.1 Å for Ta", "bare_work_function_eV": 4.27}, "film": {"formula": "NiAl", "space_group": "Pm-3m", "lattice_lengths_A": [2.857, 2.857, 2.857], "face": "(110)", "cells_in_the_ending": 1, "outer_planes_before_relaxing": "NiAl, NiAl at 2.0 Å", "on_the_relaxed_bare_face": "each element's outermost atom lies at a depth of 0.0 Å for Al and 0.2 Å for Ni", "note": "The lattice lengths are the unstrained crystal's, and the bare levels the strained film's.", "bare_work_function_eV": 4.91}, "fit": "9 cells of NiAl(110) on 4 of Ta₂N(10-10), with [1-11] along [0001], in 104.0 Å² and 216 atoms; the film is strained by +0.6% and −0.5% in the plane and +0.1% along its normal", "values": {"work_of_separation_J_per_m2": 3.33, "shortest_distance_across_A": 2.01, "contact_potential_eV": 0.65}, "standard_errors": {}, "definitions": {"work_of_separation_J_per_m2": "The energy to part the interface into two relaxed slabs, with the film still strained.", "shortest_distance_across_A": "The shortest distance between an atom of the substrate and one of the film.", "contact_potential_eV": "The film's work function less the substrate's, on the bare faces that join."}, "search": ["the learned potential PET-MAD, with D3's dispersion, relaxed 32 placings, and has a work of separation of 3.37 J/m² for this one", "Ta₂N ends, before relaxing and in one cell of its face, in Ta₂N, Ta₂N at 1.5 Å", "NiAl ends, before relaxing and in one cell of its face, in NiAl, NiAl at 2.0 Å"], "other_endings": [], "bonding": "shortest distance across 2.01 Å (Ni–N, the film's atom first); contacts within 1.17 times their covalent radii and 0.7 Å of both atoms' shortest: Ni–N 1.9 per nm² at 2.01–2.09 Å, Al–N 1.9 per nm² at 2.08–2.19 Å, Ni–Ta 8.7 per nm² at 2.47–3.01 Å, Al–Ta 10.6 per nm² at 2.63–3.18 Å", "structure": {"cell_A": [[4.923, 0.0, 0.0], [0.0, 21.117, 0.0], [0.0, 0.0, 38.4]], "symbols": "Ta Ta N Ta Ta N Ta Ta N Ta Ta N Ta Ta N Ta Ta N Ta Ta N Ta Ta N Ta Ta N Ta Ta N Ta Ta N Ta Ta N Ta Ta N Ta Ta N Ta Ta N Ta Ta N Ta Ta N Ta Ta N Ta Ta N Ta Ta N Ta Ta N Ta Ta N Ta Ta N Ta Ta N Ta Ta N Ta Ta N Ta Ta N Ta Ta N Ta Ta N Ta Ta N Ta Ta N Ta Ta N Ta Ta N Ta Ta N Ta Ta N Ta Ta N Ni Al Ni Al Ni Al Ni Al Ni Al Ni Al Ni Al Ni Al Ni Al Ni Al Ni Al Ni Al Ni Al Ni Al Ni Al Ni Al Ni Al Ni Al Ni Al Ni Al Ni Al Ni Al Ni Al Ni Al Ni Al Ni Al Ni Al Ni Al Ni Al Ni Al Ni Al Ni Al Ni Al Ni Al Ni Al Ni Al Ni Al Ni Al Ni Al Ni Al Ni Al Ni Al Ni Al Ni Al Ni Al Ni Al Ni Al Ni Al Ni Al Ni Al Ni Al Ni Al Ni Al Ni Al", "substrate_atoms": 108, "positions_from_the_learned_potential_A": [[1.42, 4.35, 7.08], [3.49, 0.93, 7.09], [2.46, 2.64, 6.94], [3.71, 3.54, 8.46], [1.21, 1.74, 8.47], [4.92, 5.28, 8.4], [3.71, 0.86, 10.0], [1.21, 4.42, 10.0], [2.46, 2.64, 9.99], [1.22, 1.77, 11.52], [3.7, 3.51, 11.52], [2.46, 5.28, 11.52], [3.71, 0.88, 13.04], [1.21, 4.4, 13.04], [0.0, 2.64, 13.04], [3.71, 3.52, 14.57], [1.22, 1.76, 14.56], [2.45, 21.12, 14.55], [1.23, 4.41, 16.09], [3.69, 0.86, 16.07], [2.46, 2.63, 16.1], [3.76, 3.51, 17.6], [1.15, 1.73, 17.58], [4.89, 21.09, 17.64], [3.51, 0.82, 19.04], [1.48, 4.36, 19.04], [2.45, 2.56, 19.0], [1.42, 9.63, 7.08], [3.49, 6.21, 7.09], [2.46, 7.92, 6.94], [3.71, 8.82, 8.46], [1.21, 7.02, 8.47], [4.92, 10.56, 8.4], [3.71, 6.14, 10.0], [1.21, 9.7, 10.0], [2.46, 7.92, 9.99], [1.22, 7.05, 11.52], [3.7, 8.79, 11.52], [2.46, 10.56, 11.52], [3.71, 6.16, 13.04], [1.21, 9.68, 13.04], [0.0, 7.92, 13.04], [3.71, 8.79, 14.58], [1.23, 7.05, 14.58], [2.48, 5.29, 14.58], [1.23, 9.69, 16.12], [3.74, 6.15, 16.12], [2.48, 7.92, 16.13], [3.77, 8.81, 17.62], [1.25, 7.05, 17.65], [0.05, 5.27, 17.71], [3.65, 6.17, 19.13], [1.34, 9.66, 19.12], [2.55, 7.93, 19.11], [1.42, 14.91, 7.08], [3.49, 11.49, 7.09], [2.46, 13.2, 6.94], [3.71, 14.1, 8.46], [1.21, 12.29, 8.47], [4.92, 15.84, 8.4], [3.71, 11.42, 10.0], [1.21, 14.98, 10.0], [2.46, 13.2, 9.99], [1.22, 12.32, 11.52], [3.7, 14.07, 11.52], [2.46, 15.84, 11.52], [3.71, 11.44, 13.04], [1.21, 14.96, 13.04], [0.0, 13.2, 13.04], [3.7, 14.07, 14.58], [1.21, 12.32, 14.58], [2.47, 10.56, 14.58], [1.2, 14.96, 16.07], [3.71, 11.44, 16.11], [2.46, 13.21, 16.12], [3.72, 14.09, 17.64], [1.17, 12.33, 17.62], [4.92, 10.59, 17.71], [3.5, 11.49, 19.1], [1.37, 15.0, 19.02], [2.41, 13.25, 19.12], [1.42, 20.18, 7.08], [3.49, 16.76, 7.09], [2.46, 18.48, 6.94], [3.71, 19.38, 8.46], [1.21, 17.57, 8.47], [4.92, 0.0, 8.4], [3.71, 16.7, 10.0], [1.21, 20.25, 10.0], [2.46, 18.48, 9.99], [1.22, 17.6, 11.52], [3.7, 19.35, 11.52], [2.46, 21.12, 11.52], [3.71, 16.72, 13.04], [1.21, 20.24, 13.04], [0.0, 18.48, 13.04], [3.69, 19.35, 14.55], [1.21, 17.59, 14.55], [2.46, 15.83, 14.56], [1.19, 20.24, 16.08], [3.69, 16.7, 16.08], [2.45, 18.47, 16.06], [3.69, 19.35, 17.56], [1.17, 17.6, 17.55], [4.91, 15.85, 17.66], [3.58, 16.84, 19.02], [1.28, 20.15, 19.06], [2.42, 18.48, 19.05], [2.67, 7.63, 31.32], [1.84, 9.97, 31.46], [1.02, 8.8, 29.35], [3.48, 8.8, 29.4], [2.67, 7.62, 27.38], [1.84, 9.97, 27.37], [0.99, 8.8, 25.41], [3.45, 8.79, 25.37], [2.63, 7.65, 23.27], [1.79, 9.95, 23.45], [0.95, 8.76, 21.56], [3.5, 8.72, 20.83], [4.31, 9.97, 31.32], [3.49, 12.32, 31.46], [2.66, 11.14, 29.35], [0.2, 11.15, 29.4], [4.31, 9.97, 27.38], [3.49, 12.32, 27.37], [2.66, 11.15, 25.36], [0.18, 11.14, 25.36], [4.24, 9.92, 23.37], [3.51, 12.28, 23.31], [2.62, 10.89, 21.45], [0.19, 11.07, 21.33], [2.67, 14.66, 31.32], [1.84, 17.01, 31.46], [1.02, 15.84, 29.35], [3.48, 15.84, 29.4], [2.67, 14.66, 27.38], [1.84, 17.01, 27.37], [1.04, 15.84, 25.34], [3.49, 15.83, 25.33], [2.65, 14.6, 23.31], [1.85, 17.04, 23.25], [0.9, 15.82, 21.29], [3.4, 15.72, 21.39], [1.02, 12.32, 31.32], [0.2, 14.67, 31.46], [4.31, 13.49, 29.35], [1.84, 13.49, 29.4], [1.02, 12.32, 27.38], [0.2, 14.66, 27.37], [4.31, 13.48, 25.35], [1.85, 13.48, 25.35], [1.06, 12.29, 23.33], [0.21, 14.64, 23.34], [4.44, 13.44, 21.38], [1.94, 13.24, 21.14], [4.31, 17.01, 31.32], [3.49, 19.36, 31.46], [2.66, 18.18, 29.35], [0.2, 18.18, 29.4], [4.31, 17.01, 27.38], [3.49, 19.36, 27.37], [2.7, 18.17, 25.29], [0.23, 18.19, 25.31], [4.32, 17.0, 23.33], [3.55, 19.38, 23.25], [2.56, 18.37, 21.13], [0.11, 18.18, 21.21], [2.67, 0.59, 31.32], [1.84, 2.93, 31.46], [1.02, 1.76, 29.35], [3.48, 1.76, 29.4], [2.67, 0.59, 27.38], [1.84, 2.93, 27.37], [1.05, 1.77, 25.35], [3.51, 1.78, 25.43], [2.79, 0.64, 23.5], [1.78, 2.92, 23.3], [1.15, 1.88, 20.42], [3.66, 1.89, 21.5], [1.02, 19.36, 31.32], [0.2, 0.59, 31.46], [4.31, 20.53, 29.35], [1.84, 20.53, 29.4], [1.02, 19.36, 27.38], [0.2, 0.59, 27.37], [4.33, 20.51, 25.36], [1.86, 20.5, 25.35], [1.08, 19.39, 23.2], [0.28, 0.61, 23.37], [4.56, 20.67, 21.24], [2.08, 20.85, 21.46], [4.31, 2.93, 31.32], [3.49, 5.28, 31.46], [2.66, 4.11, 29.35], [0.2, 4.11, 29.4], [4.31, 2.93, 27.38], [3.49, 5.28, 27.37], [2.64, 4.12, 25.39], [0.2, 4.12, 25.4], [4.24, 3.01, 23.47], [3.43, 5.31, 23.44], [2.62, 4.21, 21.48], [0.12, 4.15, 21.37], [1.02, 5.28, 31.32], [0.2, 7.63, 31.46], [4.31, 6.45, 29.35], [1.84, 6.45, 29.4], [1.02, 5.28, 27.38], [0.2, 7.62, 27.37], [4.29, 6.46, 25.41], [1.84, 6.47, 25.37], [0.97, 5.29, 23.39], [0.17, 7.61, 23.45], [4.25, 6.48, 21.53], [1.71, 6.45, 21.21]], "relaxed_positions_A": [[1.42, 4.35, 7.08], [3.49, 0.93, 7.09], [2.46, 2.64, 6.94], [3.71, 3.54, 8.46], [1.21, 1.74, 8.47], [4.92, 5.28, 8.4], [3.71, 0.86, 10.0], [1.21, 4.42, 10.0], [2.46, 2.64, 9.99], [1.22, 1.77, 11.52], [3.7, 3.51, 11.52], [2.46, 5.28, 11.52], [3.71, 0.88, 13.04], [1.21, 4.4, 13.04], [0.0, 2.64, 13.04], [3.71, 3.52, 14.57], [1.22, 1.76, 14.56], [2.45, 21.11, 14.56], [1.21, 4.4, 16.09], [3.7, 0.86, 16.08], [2.46, 2.64, 16.09], [3.74, 3.5, 17.62], [1.16, 1.75, 17.6], [4.89, 21.09, 17.66], [3.54, 0.84, 19.05], [1.47, 4.38, 19.05], [2.43, 2.57, 19.02], [1.42, 9.63, 7.08], [3.49, 6.21, 7.09], [2.46, 7.92, 6.94], [3.71, 8.82, 8.46], [1.21, 7.02, 8.47], [4.92, 10.56, 8.4], [3.71, 6.14, 10.0], [1.21, 9.7, 10.0], [2.46, 7.92, 9.99], [1.22, 7.05, 11.52], [3.7, 8.79, 11.52], [2.46, 10.56, 11.52], [3.71, 6.16, 13.04], [1.21, 9.68, 13.04], [0.0, 7.92, 13.04], [3.71, 8.79, 14.58], [1.22, 7.04, 14.58], [2.47, 5.28, 14.58], [1.21, 9.69, 16.12], [3.73, 6.15, 16.12], [2.47, 7.91, 16.1], [3.75, 8.8, 17.63], [1.23, 7.05, 17.65], [0.04, 5.27, 17.72], [3.63, 6.17, 19.12], [1.31, 9.65, 19.12], [2.51, 7.93, 19.07], [1.42, 14.91, 7.08], [3.49, 11.49, 7.09], [2.46, 13.2, 6.94], [3.71, 14.1, 8.46], [1.21, 12.29, 8.47], [4.92, 15.84, 8.4], [3.71, 11.42, 10.0], [1.21, 14.98, 10.0], [2.46, 13.2, 9.99], [1.22, 12.32, 11.52], [3.7, 14.07, 11.52], [2.46, 15.84, 11.52], [3.71, 11.44, 13.04], [1.21, 14.96, 13.04], [0.0, 13.2, 13.04], [3.7, 14.07, 14.58], [1.21, 12.32, 14.58], [2.46, 10.56, 14.58], [1.18, 14.96, 16.09], [3.7, 11.44, 16.11], [2.44, 13.2, 16.11], [3.69, 14.07, 17.66], [1.16, 12.33, 17.65], [4.9, 10.58, 17.69], [3.49, 11.45, 19.1], [1.32, 14.98, 19.03], [2.38, 13.23, 19.12], [1.42, 20.18, 7.08], [3.49, 16.76, 7.09], [2.46, 18.48, 6.94], [3.71, 19.38, 8.46], [1.21, 17.57, 8.47], [4.92, 0.0, 8.4], [3.71, 16.7, 10.0], [1.21, 20.25, 10.0], [2.46, 18.48, 9.99], [1.22, 17.6, 11.52], [3.7, 19.35, 11.52], [2.46, 21.12, 11.52], [3.71, 16.72, 13.04], [1.21, 20.24, 13.04], [0.0, 18.48, 13.04], [3.69, 19.35, 14.55], [1.21, 17.59, 14.56], [2.45, 15.83, 14.57], [1.19, 20.24, 16.08], [3.68, 16.7, 16.09], [2.44, 18.47, 16.07], [3.68, 19.34, 17.6], [1.15, 17.62, 17.6], [4.88, 15.85, 17.68], [3.5, 16.8, 19.01], [1.32, 20.2, 19.04], [2.42, 18.49, 19.07], [2.7, 7.65, 31.38], [1.88, 10.0, 31.51], [1.06, 8.82, 29.4], [3.52, 8.82, 29.45], [2.7, 7.65, 27.43], [1.88, 9.99, 27.42], [1.02, 8.83, 25.43], [3.49, 8.82, 25.41], [2.66, 7.66, 23.33], [1.85, 9.97, 23.46], [1.02, 8.79, 21.58], [3.55, 8.75, 20.82], [4.35, 9.99, 31.38], [3.52, 12.34, 31.51], [2.7, 11.17, 29.4], [0.24, 11.17, 29.45], [4.35, 9.99, 27.43], [3.52, 12.34, 27.42], [2.71, 11.17, 25.39], [0.24, 11.17, 25.39], [4.3, 9.95, 23.38], [3.58, 12.31, 23.33], [2.68, 10.93, 21.47], [0.25, 11.12, 21.32], [2.7, 14.69, 31.38], [1.88, 17.04, 31.51], [1.06, 15.86, 29.4], [3.52, 15.86, 29.45], [2.7, 14.69, 27.43], [1.88, 17.03, 27.42], [1.12, 15.85, 25.39], [3.56, 15.85, 25.37], [2.73, 14.62, 23.34], [1.95, 17.06, 23.29], [1.08, 15.83, 21.34], [3.55, 15.78, 21.43], [1.06, 12.34, 31.38], [0.24, 14.69, 31.51], [4.34, 13.51, 29.4], [1.88, 13.51, 29.45], [1.06, 12.34, 27.43], [0.24, 14.69, 27.42], [4.38, 13.49, 25.38], [1.91, 13.5, 25.39], [1.12, 12.32, 23.35], [0.29, 14.67, 23.38], [4.55, 13.52, 21.4], [2.06, 13.3, 21.18], [4.35, 17.03, 31.38], [3.52, 19.38, 31.51], [2.7, 18.21, 29.4], [0.24, 18.21, 29.45], [4.35, 17.03, 27.43], [3.52, 19.38, 27.42], [2.76, 18.19, 25.35], [0.29, 18.21, 25.36], [4.43, 17.03, 23.36], [3.61, 19.38, 23.29], [2.63, 18.36, 21.14], [0.19, 18.18, 21.21], [2.7, 0.61, 31.38], [1.88, 2.96, 31.51], [1.06, 1.78, 29.4], [3.52, 1.78, 29.45], [2.7, 0.61, 27.43], [1.88, 2.96, 27.42], [1.07, 1.79, 25.4], [3.53, 1.79, 25.47], [2.82, 0.63, 23.53], [1.8, 2.93, 23.35], [1.13, 1.87, 20.38], [3.67, 1.88, 21.55], [1.06, 19.38, 31.38], [0.24, 0.61, 31.51], [4.34, 20.55, 29.4], [1.88, 20.55, 29.45], [1.06, 19.38, 27.43], [0.24, 0.61, 27.42], [4.36, 20.54, 25.41], [1.9, 20.52, 25.4], [1.14, 19.39, 23.25], [0.32, 0.61, 23.4], [4.59, 20.66, 21.24], [2.1, 20.83, 21.49], [4.35, 2.96, 31.38], [3.52, 5.3, 31.51], [2.7, 4.13, 29.4], [0.24, 4.13, 29.45], [4.35, 2.95, 27.43], [3.52, 5.3, 27.42], [2.66, 4.14, 25.42], [0.22, 4.15, 25.44], [4.24, 3.03, 23.51], [3.44, 5.33, 23.44], [2.64, 4.19, 21.5], [0.14, 4.13, 21.39], [1.06, 5.3, 31.38], [0.24, 7.65, 31.51], [4.34, 6.48, 29.4], [1.88, 6.48, 29.45], [1.06, 5.3, 27.43], [0.24, 7.65, 27.42], [4.31, 6.48, 25.43], [1.86, 6.49, 25.41], [0.98, 5.3, 23.41], [0.19, 7.63, 23.45], [4.28, 6.49, 21.49], [1.74, 6.45, 21.27]], "largest_force_eV_per_A": 0.063}, "run_times": ["structure search with the learned potential PET-MAD and D3 (216 atoms): 277 s on 16 vCPUs (AMD EPYC).", "r²SCAN+rVV10 relaxation of a slab in our DFT code, 3 runs (108 to 216 atoms): 185 to 1,236 s each on 16 vCPUs (AMD EPYC, Intel Xeon).", "r²SCAN+rVV10 single point of a slab in our DFT code (216 atoms): 354 s on 60 vCPUs (AMD EPYC).", "r²SCAN+rVV10 single point of a slab in our DFT code, 2 runs (108 atoms): 171 to 247 s each on 16 vCPUs (Intel Xeon)."]}